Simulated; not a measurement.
{"formula": "In7GaP8", "space_group": "F-43m", "property": "band gap", "method": {"name": "HSE06, without phonons or spin–orbit coupling, but for the values that name the coupling", "program": "dft", "known_error": "In our tests on 150 semiconductors to which it gave 1 to 4 eV, HSE06 missed the measured gap by 0.3 eV on average, and was up to about 1 eV too narrow in ionic ones."}, "notes": ["Whether the gap is direct is left open, since the calculated cell is nearly 8 copies of a smaller one, whose bands it folds together."], "structure": {"cell": {"a": 11.661}, "sites": [["In", "4a", 0, 0, 0], ["In", "24g", 0.0004, 0.25, 0.25], ["Ga", "4b", 0.5, 0.5, 0.5], ["P", "16e", 0.3804, 0.3804, 0.3804], ["P", "16e", 0.875, 0.875, 0.875]], "relaxed_in": "r²SCAN+rVV10", "starting_structure": "an ordered model of a disordered alloy, made by putting other elements into a structure from the Materials Project or the Crystallography Open Database and relaxing it with the learned potential PET-OMat"}, "values": {"band_gap_eV": 1.41, "gap_type": null, "least_direct_gap_eV": null, "band_gap_with_spin_orbit_eV": 1.38}, "ground_state": {"method": "r²SCAN+rVV10", "program": "dft", "energy_above_hull_meV_per_atom": 14, "band_gap_eV": 1.02, "magnetic_order": "none"}, "notes_on_the_results": {"notes": ["The gap with spin–orbit coupling is HSE06's, less the 0.03 eV that the coupling takes from the gap in r²SCAN on this structure."]}, "run_times": {"this_property": ["HSE06 single point (16 atoms, 4×4×4 k-mesh): 25 s on 16 vCPUs (AMD EPYC).", "r²SCAN single point, 2 runs (16 atoms): 5 s (3×3×3 k-mesh) and 8 s (5×5×5 k-mesh) on 4 vCPUs (AMD EPYC).", "r²SCAN single point with band energies, 2 runs (16 atoms, 3×3×3 k-mesh): 6 s (bands at 2 k-points) and 12 s (bands at 22 k-points) on 4 vCPUs (AMD EPYC).", "r²SCAN+SOC single point with band energies (16 atoms, 3×3×3 k-mesh, with a search for the band edges over many further k-points): 27 s on 16 vCPUs (AMD EPYC).", "Together these used 16 vCPU-minutes.", "Of these, the runs added for a study of the band edges with spin–orbit coupling (methods run: r²SCAN, r²SCAN+SOC) used 9.3 vCPU-minutes.", "A calculation may also rest on runs that weren't added for it."]}}